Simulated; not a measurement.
{"formula": "NbV2Te6", "space_group": "C2/m", "property": "band gap", "method": {"name": "HSE06, without phonons or spin–orbit coupling", "program": "dft", "known_error": "In our tests HSE06 left no gap in two magnets that are measured to have one of about 1 eV or more."}, "notes": ["The calculation keeps the crystal's symmetry, so it could miss a gap that needs orbitals or charges to order, or atoms to pair.", "The remaining notes are on the crystal's structure and ground state.", "r²SCAN+rVV10 can give a metal moments that are too large, or that the real one lacks, and can choose the wrong order."], "values": {"band_gap_eV": 0.0}, "structure": {"cell": {"a": 14.687, "b": 3.639, "c": 9.274, "beta": 108.65}, "sites": [["Nb", "2a", 0, 0, 0], ["V", "4i", 0.35, 0, 0.6895], ["Te", "4i", 0.0152, 0, 0.3102], ["Te", "4i", 0.2973, 0, 0.374], ["Te", "4i", 0.3528, 0, 0.9797]], "relaxed_in": "r²SCAN+rVV10", "starting_structure": "a calculated one, made by putting other elements into a structure from the Materials Project or the Crystallography Open Database and relaxing it with the learned potential PET-OMat"}, "ground_state": {"method": "r²SCAN+rVV10", "program": "dft", "energy_above_hull_meV_per_atom": 65, "band_gap_eV": 0.0, "band_gap_with_spin_orbit_eV": 0.0, "magnetic_order": "antiferromagnetic"}, "run_times": {"this_property": ["HSE06 single point with band energies, 2 runs (18 atoms, 30 k-points, bands at 15 k-points, spin-polarised): 2.4 to 3.2 min each on 32 vCPUs (AMD EPYC).", "PBEsol+U single point, 6 runs (18 atoms, 6 k-points, spin-polarised): 17 to 34 s each on 4 vCPUs, summing to 2.5 min.", "PBEsol+U search for the lowest filling of the orbitals (18 atoms, 6 k-points, spin-polarised, light settings): 11 min on 4 vCPUs (AMD EPYC).", "Together these used 3.9 vCPU-hours."]}}